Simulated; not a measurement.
{"formula": "Li2TiN2", "space_group": "P-3m1", "property": "spin–orbit splittings at the band edges", "method": {"name": "r²SCAN with spin–orbit coupling", "program": "dft", "known_error": "In our tests on 11 semiconductors with no atom heavier than tellurium, r²SCAN's split-off energies were typically 5% under the measured ones (in Carrier and Wei, arXiv:cond-mat/0403409), while its gaps are usually too narrow, and its spin splittings have had only one test against measurement (Sakano et al., arXiv:1205.3005)."}, "notes": ["The bands, and so the gap, were made self-consistent with spin–orbit coupling, with no atom moved.", "The crystal has an inversion, which with time reversal keeps every level twofold, so no band's spins are split.", "The remaining notes are on the crystal's structure and ground state.", "The gap in r²SCAN is typically 20 to 30% too narrow, by our tests."], "structure": {"cell": {"a": 3.065, "c": 5.372}, "sites": [["Li", "2d", "1/3", "2/3", 0.3702], ["Ti", "1a", 0, 0, 0], ["N", "2d", "1/3", "2/3", 0.788]], "relaxed_in": "r²SCAN", "starting_structure": "a calculated one from the Materials Project"}, "values": {"r²SCAN_gap_without_the_coupling_eV": 1.18, "r²SCAN_gap_with_the_coupling_eV": 1.17, "valence_top_at": "Γ", "conduction_bottom_at": "L", "valence_spin_splitting_meV": 0, "valence_spin_splitting_coefficient_α_eV_Å": 0, "conduction_spin_splitting_meV": 0, "conduction_spin_splitting_coefficient_α_eV_Å": 0}, "ground_state": {"method": "r²SCAN", "program": "dft", "energy_above_hull_meV_per_atom": 22, "magnetic_order": "none"}, "notes_on_the_results": {"notes": ["Without the coupling, neither edge is a threefold level that lies clear of the other bands, so no split-off energy is given.", "The remaining notes are on the crystal's structure and ground state.", "The crystal lies 22 meV per atom above another structure of this formula, one from our own calculations in space group Pmma."]}, "run_times": {"this_property": ["r²SCAN+SOC single point with band energies (5 atoms, 243 k-points, with a search for the band edges over many further k-points): 9 s on 4 vCPUs (Intel Xeon)."]}}